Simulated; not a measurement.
{"material": "amorphous SiO₂/largely crystalline HfO₂ with an oxide layer of 75% B and 25% Tm", "family": "dipole layers between amorphous silica and largely crystalline hafnia", "design": {"dopant": "Tm", "codopant": "B", "share": 75}, "added_cations_1e14_per_cm2": {"B": 5.44, "Tm": 1.81}, "method": "Learned potentials made this structure. NEP89 quenched the two films, and PET-MAD relaxed them, and then, with every mass set to 25 u, melted the middle of the stack at 5000 K, held it at 3200 K for 4.5 ps, cooled it to 1400 K in 9 ps and then to 100 K, and relaxed it. r²SCAN in our DFT code at 500 eV (PAW, Γ point, dipole correction) then relaxed it for up to 12 steps, towards 0.12 eV/Å. Atoms tagged 0 stayed where the potentials put them, and those tagged 2 moved as one body. The undoped stacks' and crystalline oxides' values were calculated beforehand in our DFT code, with the same PAW files. A threshold shift is the vacuum step of a blank, which is the same stack with a layer of HfO₂, less this stack's. The learned potential is poor for open 4f shells, so it melted Lu in place of Tm, and only the DFT relaxation tells the two apart. There Tm is trivalent, with its 4f electrons held in the core, so their levels are left out of the gap.", "check_against_measurements": "This method missed its check: for six elements, differences between mean shifts were 0.32 V off, where 0.25 was allowed and predicting no change gives 0.44. That supports a large change's direction, and not its size. The other quantities are unchecked. No measured shift was compared for B. No measured shift was compared for Tm.", "limits": "There is no silicon channel, gate metal or fixed charge, and the layer was put at the interface by hand. The potentials have no explicit long-range electrostatics. PET-MAD's energies favour large dipoles more than r²SCAN's do, so it probably exaggerates differences between layers. The slab's free faces can set its gap. The melt's height is fixed by an assumed volume for each oxide, which the added thickness mostly repeats.", "note": "This is one small glass. Its step scatters from glass to glass by 0.6 to 1.2 V, depending on the layer, so only the mean of many is a prediction. A state's shares are as our DFT code divides it among the atoms, and another division would give other shares.", "caution": "Some of these results are doubtful; see the notes after them.", "zero_of_the_shifts": "The blank only adds HfO₂ to HfO₂, which should shift nothing, yet its vacuum step lies 0.26 ± 0.05 V from that of the stack with no layer, for an unknown cause. So the zero of these shifts is unsure by about that much, and those from the blank were mostly more negative than the measured ones. This layer's mean shift is negative from the blank and positive from the stack with no layer, so the calculation doesn't show which way it moves a threshold.", "threshold_shift_of_all_cells_V": {"mean": -0.228, "standard_error": 0.086, "cells": 127, "mean_from_the_stack_with_no_layer": 0.036}, "r2SCAN": {"vacuum_step_hafnia_less_silica_eV": -2.035, "slab_gap_eV": 4.165, "highest_filled_state_shares": {"O": 0.94, "Si": 0.01, "Hf": 0.01, "Tm": 0.02, "B": 0.03}, "lowest_empty_state_shares": {"O": 0.41, "Si": 0.0, "Hf": 0.59, "Tm": 0.0, "B": 0.0}, "threshold_shift_V": 1.151, "largest_force_left_eV_per_angstrom": 0.205, "dopants": {"B": {"effective_coordination_number": 2.79, "oxygen_bond_angstrom": 1.353, "share_of_its_oxygens_on_Si": 0.14, "share_of_its_oxygens_on_Hf": 0.5}, "Tm": {"effective_coordination_number": 4.23, "oxygen_bond_angstrom": 2.174, "share_of_its_oxygens_on_Si": 0.22, "share_of_its_oxygens_on_Hf": 0.56}}, "Si_O_Si_bridges": 46, "oxygens_on_one_Si": 4, "O_O_bonds": 0}, "structure_from_the_learned_potentials": {"cell_angstrom": [10.5, 10.5, 29.0], "elements": "O Si O O O O Si O O O Si O O Si O O Si Si Si O O Si O O O Si Si O Si O O O Si O O Si Si O O Si O Si O Si O O O O Si Si O O Si O O Si O O Si O O O O O O O Si O O O Si O O O Hf O O O O O Hf O O Hf O O Hf O O O Hf O O O Hf O O O Hf O Hf O O O O O O O O O O O Hf O O Hf Hf Hf O O Hf O O Hf Hf Hf Hf Hf Hf Hf O O O Hf Hf Hf O O O O O O Hf O Tm B B B O B O O Tm B O O O O O B O O O O", "tags": "01001000101100110111010010110011010010011000100000010010000101110110111111221222111211221221211221211122211212222211212222212122211111112111121211111111111111111111", "positions_angstrom": [[7.891, 5.193, 6.51], [9.334, 1.779, 10.566], [6.822, 0.282, 8.24], [1.609, 0.13, 8.191], [1.907, 1.508, 10.47], [0.536, 1.276, 6.069], [8.693, 3.921, 7.174], [8.406, 7.182, 8.212], [3.936, 1.591, 12.375], [0.491, 7.145, 8.104], [8.885, 4.582, 10.295], [7.817, 1.749, 10.037], [2.058, 3.404, 5.56], [9.74, 7.282, 9.15], [9.627, 6.045, 10.279], [7.066, 8.795, 9.988], [4.563, 2.6, 8.449], [4.088, 0.352, 13.404], [3.266, 5.125, 11.743], [7.33, 4.446, 10.769], [5.439, 8.671, 7.943], [9.755, 9.385, 11.593], [3.94, 5.146, 5.422], [1.858, 6.798, 5.831], [2.957, 5.538, 10.195], [4.308, 0.776, 6.12], [6.157, 5.53, 10.979], [0.408, 9.125, 12.662], [6.03, 9.64, 9.094], [7.02, 7.79, 6.037], [5.579, 8.586, 12.086], [3.421, 9.643, 12.461], [7.302, 1.797, 8.506], [9.921, 8.618, 10.114], [4.41, 7.724, 5.676], [0.564, 7.515, 6.508], [7.053, 8.257, 11.522], [9.622, 7.086, 5.88], [4.414, 2.258, 5.371], [3.115, 2.326, 11.198], [9.632, 0.534, 11.527], [1.221, 1.483, 8.993], [6.127, 2.892, 8.547], [3.434, 6.524, 6.158], [5.46, 6.078, 9.596], [3.928, 3.719, 7.494], [5.436, 10.142, 5.763], [4.317, 1.161, 7.712], [8.194, 6.815, 6.631], [3.628, 3.622, 5.905], [8.135, 2.38, 7.222], [2.67, 6.179, 12.798], [0.884, 2.815, 6.489], [3.536, 6.479, 7.767], [10.14, 1.476, 9.2], [1.424, 10.497, 6.569], [8.848, 4.271, 8.735], [2.868, 0.084, 5.832], [5.616, 8.594, 6.327], [9.643, 3.325, 11.055], [0.703, 9.109, 6.25], [7.084, 6.666, 11.658], [2.587, 3.669, 11.919], [4.876, 10.171, 10.133], [10.112, 3.799, 6.401], [4.066, 2.7, 9.959], [3.904, 6.545, 9.35], [1.507, 2.741, 8.006], [3.674, 7.942, 10.211], [8.334, 8.882, 12.23], [4.304, 9.053, 11.205], [3.104, 0.48, 14.714], [4.485, 0.999, 17.874], [1.453, 5.856, 18.097], [10.101, 0.608, 22.099], [8.354, 9.992, 21.812], [10.154, 0.889, 19.906], [6.602, 9.67, 23.624], [8.352, 7.268, 21.62], [8.349, 2.019, 21.613], [9.911, 5.133, 17.842], [2.534, 3.747, 16.567], [1.435, 0.922, 17.942], [4.851, 8.522, 23.201], [8.288, 3.696, 17.875], [8.408, 0.778, 18.049], [1.35, 8.524, 23.205], [1.35, 4.746, 21.815], [8.091, 6.153, 18.101], [4.85, 9.993, 21.81], [8.35, 3.27, 23.199], [6.606, 3.349, 19.713], [8.351, 4.743, 21.813], [7.974, 0.051, 14.585], [8.39, 7.509, 19.526], [3.102, 1.977, 23.568], [3.105, 7.228, 23.577], [8.452, 8.743, 17.647], [6.601, 5.857, 22.104], [3.107, 0.838, 20.019], [10.204, 10.127, 18.108], [1.457, 8.876, 17.891], [4.848, 4.745, 21.813], [6.598, 7.229, 23.572], [6.6, 1.978, 23.566], [3.151, 6.098, 19.978], [6.581, 4.951, 16.057], [4.847, 7.27, 21.617], [4.78, 8.973, 18.028], [4.848, 2.019, 21.613], [10.097, 1.976, 23.571], [1.35, 9.994, 21.812], [3.1, 0.608, 22.098], [1.347, 7.272, 21.622], [10.108, 8.706, 19.592], [8.445, 2.327, 19.353], [8.352, 8.522, 23.203], [3.235, 4.909, 18.262], [3.099, 9.67, 23.625], [1.347, 2.021, 21.615], [4.849, 3.27, 23.198], [10.102, 9.668, 23.628], [10.098, 7.226, 23.581], [1.32, 7.416, 19.45], [10.1, 5.86, 22.106], [1.323, 2.171, 19.546], [1.349, 3.272, 23.201], [6.602, 0.606, 22.097], [3.099, 5.86, 22.105], [6.573, 10.106, 18.099], [10.073, 6.157, 19.884], [2.997, 3.362, 19.533], [6.429, 0.828, 19.776], [6.577, 4.834, 18.271], [4.888, 7.506, 19.522], [4.86, 2.239, 19.487], [6.6, 4.418, 23.626], [6.516, 6.103, 20.006], [6.699, 8.639, 19.573], [5.654, 0.243, 13.847], [4.84, 6.125, 18.015], [10.1, 4.417, 23.629], [3.068, 9.994, 18.475], [3.099, 4.418, 23.628], [1.349, 9.336, 14.431], [8.875, 9.714, 15.199], [8.992, 7.916, 16.566], [6.003, 4.011, 15.469], [6.213, 0.025, 16.147], [1.495, 4.383, 15.814], [8.55, 8.37, 15.337], [10.329, 3.428, 19.227], [3.9, 2.109, 16.16], [6.608, 0.081, 14.859], [1.974, 7.431, 14.685], [4.912, 5.05, 11.914], [9.929, 7.013, 16.805], [1.922, 5.023, 14.694], [0.23, 4.265, 16.239], [2.16, 6.245, 14.094], [10.122, 10.078, 15.754], [4.882, 3.537, 17.813], [3.062, 8.575, 19.874], [5.373, 3.039, 14.954]]}, "structure_after_r2SCAN": {"cell_angstrom": [10.5, 10.5, 29.0], "elements": "O Si O O O O Si O O O Si O O Si O O Si Si Si O O Si O O O Si Si O Si O O O Si O O Si Si O O Si O Si O Si O O O O Si Si O O Si O O Si O O Si O O O O O O O Si O O O Si O O O Hf O O O O O Hf O O Hf O O Hf O O O Hf O O O Hf O O O Hf O Hf O O O O O O O O O O O Hf O O Hf Hf Hf O O Hf O O Hf Hf Hf Hf Hf Hf Hf O O O Hf Hf Hf O O O O O O Hf O Tm B B B O B O O Tm B O O O O O B O O O O", "tags": "01001000101100110111010010110011010010011000100000010010000101110110111111221222111211221221211221211122211212222211212222212122211111112111121211111111111111111111", "positions_angstrom": [[7.891, 5.193, 6.51], [9.346, 1.763, 10.548], [6.822, 0.282, 8.24], [1.609, 0.13, 8.191], [1.819, 1.558, 10.477], [0.536, 1.276, 6.069], [8.693, 3.921, 7.174], [8.406, 7.182, 8.212], [3.454, 1.688, 12.521], [0.491, 7.145, 8.104], [8.914, 4.574, 10.294], [7.822, 1.749, 10.036], [2.058, 3.404, 5.56], [9.74, 7.282, 9.15], [9.641, 6.043, 10.275], [7.028, 8.756, 9.981], [4.563, 2.6, 8.449], [3.667, 0.266, 13.245], [3.28, 5.198, 11.676], [7.362, 4.456, 10.785], [5.439, 8.671, 7.943], [9.715, 9.367, 11.596], [3.94, 5.146, 5.422], [1.858, 6.798, 5.831], [2.985, 5.574, 10.134], [4.308, 0.776, 6.12], [6.178, 5.526, 10.968], [0.278, 9.022, 12.738], [6.03, 9.64, 9.094], [7.02, 7.79, 6.037], [5.48, 8.563, 12.048], [3.205, 9.63, 12.186], [7.302, 1.797, 8.506], [9.9, 8.614, 10.118], [4.41, 7.724, 5.676], [0.564, 7.515, 6.508], [6.981, 8.258, 11.524], [9.622, 7.086, 5.88], [4.414, 2.258, 5.371], [2.98, 2.427, 11.174], [9.671, 0.518, 11.511], [1.221, 1.483, 8.993], [6.127, 2.892, 8.547], [3.434, 6.524, 6.158], [5.501, 6.073, 9.577], [3.928, 3.719, 7.494], [5.436, 10.142, 5.763], [4.317, 1.161, 7.712], [8.194, 6.815, 6.631], [3.628, 3.622, 5.905], [8.135, 2.38, 7.222], [2.769, 6.288, 12.738], [0.884, 2.815, 6.489], [3.536, 6.479, 7.767], [10.129, 1.468, 9.166], [1.424, 10.497, 6.569], [8.848, 4.271, 8.735], [2.868, 0.084, 5.832], [5.616, 8.594, 6.327], [9.665, 3.306, 11.041], [0.703, 9.109, 6.25], [7.054, 6.673, 11.696], [2.484, 3.808, 11.83], [4.884, 10.214, 10.107], [10.112, 3.799, 6.401], [4.04, 2.658, 9.978], [3.956, 6.556, 9.304], [1.507, 2.741, 8.006], [3.694, 7.968, 10.078], [8.251, 8.944, 12.193], [4.265, 9.063, 11.101], [2.732, 0.279, 14.603], [3.911, 1.182, 17.327], [0.887, 5.972, 17.539], [9.533, 0.75, 21.537], [7.785, 10.134, 21.25], [9.609, 1.06, 19.386], [6.033, 9.812, 23.062], [7.784, 7.41, 21.058], [7.78, 2.161, 21.05], [9.348, 5.253, 17.292], [1.998, 3.92, 15.962], [0.868, 1.073, 17.424], [4.282, 8.665, 22.639], [7.73, 3.832, 17.334], [7.873, 0.927, 17.581], [0.781, 8.666, 22.642], [0.781, 4.888, 21.252], [7.538, 6.295, 17.54], [4.282, 10.135, 21.247], [7.782, 3.412, 22.636], [6.036, 3.494, 19.154], [7.783, 4.886, 21.25], [7.569, 0.288, 14.176], [7.858, 7.633, 18.972], [2.533, 2.119, 23.006], [2.537, 7.371, 23.015], [7.865, 8.872, 17.167], [6.032, 5.999, 21.541], [2.546, 0.989, 19.46], [9.658, 10.322, 17.587], [0.975, 9.032, 17.167], [4.28, 4.887, 21.251], [6.029, 7.371, 23.01], [6.031, 2.12, 23.004], [2.592, 6.246, 19.4], [6.103, 5.173, 15.514], [4.278, 7.412, 21.055], [4.262, 9.141, 17.529], [4.28, 2.161, 21.05], [9.528, 2.118, 23.009], [0.782, 10.136, 21.249], [2.532, 0.75, 21.535], [0.779, 7.414, 21.06], [9.617, 8.843, 19.005], [7.894, 2.494, 18.83], [7.784, 8.664, 22.641], [2.685, 5.072, 17.661], [2.531, 9.812, 23.062], [0.778, 2.163, 21.052], [4.281, 3.412, 22.636], [9.534, 9.811, 23.066], [9.529, 7.369, 23.018], [0.775, 7.551, 18.853], [9.532, 6.002, 21.544], [0.773, 2.338, 19.004], [0.78, 3.414, 22.638], [6.034, 0.749, 21.534], [2.531, 6.002, 21.543], [6.074, 10.214, 17.655], [9.52, 6.296, 19.33], [2.442, 3.525, 18.941], [5.855, 0.972, 19.272], [6.024, 4.985, 17.711], [4.328, 7.647, 18.967], [4.294, 2.395, 18.93], [6.031, 4.56, 23.064], [5.95, 6.226, 19.443], [6.157, 8.748, 19.108], [5.262, 0.286, 13.505], [4.288, 6.289, 17.45], [9.531, 4.559, 23.066], [2.54, 10.165, 17.891], [2.53, 4.56, 23.066], [1.004, 9.175, 14.646], [8.408, 9.904, 14.776], [8.44, 8.082, 16.09], [5.57, 4.232, 14.887], [5.828, 0.186, 15.757], [0.893, 4.491, 15.25], [8.054, 8.565, 14.862], [9.766, 3.587, 18.697], [3.442, 2.32, 15.59], [6.221, 0.233, 14.473], [1.942, 7.358, 14.687], [4.911, 5.025, 11.87], [9.411, 7.201, 16.329], [1.206, 5.16, 14.113], [-0.351, 4.324, 15.732], [1.968, 6.299, 13.865], [9.592, 10.241, 15.444], [4.333, 3.698, 17.227], [2.468, 8.728, 19.274], [4.951, 3.239, 14.411]]}, "notes_on_the_results": {"known_limit": "Where our DFT code holds a lanthanide's 4f shell in the core, it uses pslibrary's PAW files with an added f projector. That projector was set by agreement with VASP, so a repeat in VASP isn't wholly independent. "}, "run_times": ["melt and quench of 2 cells with the learned potential PET-MAD, 64 runs (164 atoms): 2,099 to 4,952 s each on 4 vCPUs (AMD EPYC, Intel Xeon).", "r²SCAN relaxation in our DFT code, 128 runs (164 atoms): 104 to 811 s each on 16 vCPUs (AMD EPYC, Intel Xeon).", "HSE06 single point in our DFT code, 4 runs (164 atoms): 453 to 1,046 s each on 16 vCPUs (AMD EPYC, Intel Xeon)."]}